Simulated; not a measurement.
{"formula": "Sr3NiRu2O9", "space_group": "P-3m1", "property": "magnetic ordering temperature, exchange couplings and magnons", "method": {"name": "r²SCAN linear response, with a classical Monte Carlo", "program": "The DFT code and UppASD 6.0.2"}, "notes": ["The spins are turned slightly, with all the electrons free to relax, and the energy is mapped on E = −Σ J e·e over pairs of unit vectors, so a positive J favours parallel spins.", "The magnons are from linear spin-wave theory without anisotropy.", "The response leaves out the U with which the crystal was relaxed.", "The Curie–Weiss temperature is much rougher than an ordering temperature, and can have the wrong sign where couplings compete.", "A coupling's neighbours are the number of such pairs that an atom of its first site has, on average.", "An element's sites are numbered as they come in the structure.", "The remaining notes are on the crystal's structure and ground state.", "r²SCAN+U can choose the wrong magnetic order, or give one to a crystal that really has none."], "caution": "The crystal's structure or ground state is in some doubt; see the notes after the results.", "values": {"neel_temperature_K": 279, "mean_field_temperature_K": 463, "curie_weiss_temperature_K": -88, "model_keeps_the_order": true, "magnon_bandwidth_meV": 200, "fastest_magnon_speed_km_per_s": 16, "mean_spins_with_what_they_induce_μB": {"Ni": 1.92, "Ru": 2.81}, "chief_couplings": [{"pair": "Ni–Ru", "distance_Å": 3.91, "neighbours": 6, "spins": "parallel", "J_meV": 22.8}, {"pair": "Ni–Ru", "distance_Å": 7.87, "neighbours": 6, "spins": "opposed", "J_meV": 1.7}, {"pair": "Ru–Ru", "distance_Å": 3.96, "neighbours": 3, "spins": "opposed", "J_meV": -31.0}, {"pair": "Ru–Ru", "distance_Å": 5.52, "neighbours": 3, "spins": "parallel", "J_meV": -4.5}, {"pair": "Ru–Ru", "distance_Å": 5.55, "neighbours": 6, "spins": "parallel", "J_meV": -2.3}, {"pair": "Ni–Ni", "distance_Å": 5.55, "neighbours": 6, "spins": "parallel", "J_meV": -3.2}]}, "structure": {"cell": {"a": 5.55, "c": 6.813}, "sites": [["Sr", "1a", 0, 0, 0], ["Sr", "2d", "1/3", "2/3", 0.3403], ["Ni", "1b", 0, 0, 0.5], ["Ru", "2d", "1/3", "2/3", 0.8294], ["O", "3e", 0.5, 0, 0], ["O", "6i", 0.1706, 0.8294, 0.6723]], "relaxed_in": "r²SCAN+U (U = 2.4 eV on Ni)", "starting_structure": "a calculated one from the Alexandria database"}, "ground_state": {"method": "r²SCAN+U", "program": "dft", "energy_above_hull_meV_per_atom": 0, "magnetic_order": "antiferromagnetic"}, "notes_on_the_results": {"notes": ["In this calculation it is an insulator. The moment on O2 (0.22 μB) counts as induced, and not as a spin. Induced moments are by Hirshfeld's partitioning.", "All of one atom's couplings add up to: Ni +109, Ru +125 meV. In such a sum each counts as positive where it favours this order. The model fades them out between 7 and 14 Å, and each sum is of the faded ones, though the chief couplings are given whole. In the model, parallel spins lie 55 meV per spin above this order, with the structure held.", "In the model this order is stable against every small turn, so no spiral, canting or other order lies lower.", "The response is on a k-mesh of 81 points, with a smearing of 0.05 eV.", "Moments on 4d and 5d elements, here Ru, often shrink when they're turned far, which this model leaves out.", "With the same couplings, quantum spins that all had one S would have mean-field and Curie–Weiss temperatures (S + 1)/S times as large as these classical ones. But the model's moments differ in size, and if the real spins do too, no such factor holds.", "For Cr, Mn, Fe and Ni, r²SCAN's couplings are usually too strong (judging by Alaei et al., arXiv:2504.15764). Classical spins order too low, which partly hides that in the temperature.", "The remaining notes are on the crystal's structure and ground state.", "The crystal has moments on Ru, which has no U, and in our tests on such compounds the gap in r²SCAN+U was typically a third of HSE06's.", "The ground state leaves out spin–orbit coupling, which is strong on Ru, and can change or remove the moments, and with them the order and any gap."]}, "run_times": {"this_property": ["r²SCAN single point (30 atoms, 50 k-points, spin-polarised, light settings): 10 s on 16 vCPUs (AMD EPYC).", "r²SCAN single point with exchange couplings (30 atoms, 81 k-points, spin-polarised): 9.8 min on 16 vCPUs (Intel Xeon).", "UppASD, classical Heisenberg Monte Carlo temperature scan with the model's ground state and spin waves (6 spins and 534 couplings per cell, supercells of some thousands of spins): 3.3 min on 2 vCPUs (AMD EPYC).", "Together these used 2.8 vCPU-hours."]}}